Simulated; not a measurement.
{"material": "amorphous Ga₀.₈Sc₀.₂O₁.₀₉N₀.₂₇ on GaN", "family": "amorphous insulators on GaN and silicon carbide", "design": {"channel": "GaN", "host": "Ga", "guest": "Sc", "share": 0.2, "nitrogen": 0.2}, "what": "one periodic stack of amorphous Ga₀.₈Sc₀.₂O₁.₀₉N₀.₂₇ and GaN(0001), with two interfaces", "formula": "Ga164Sc11H18N137O66", "method": "Quenched from the melt with the learned potential PET-MAD, and partly relaxed in r²SCAN with the channel's inner planes held. The barriers use this stack's line-up, HSE06 edges for the channel, and dielectric-dependent PBE0 edges for the vibrating glass. The channel is two mirrored halves, whose backs are capped with hydrogen and face each other across a gap.", "check_against_measurements": {"summary": "Barriers for holes were compared with 18 photoemission values from three groups, mostly of simple oxides on GaN. A change of insulator within one group's values was 0.63 eV off, against 1.03 eV for predicting no change, but among the metal oxides alone it was hardly better than predicting no change. Barriers for electrons failed the same check (1.6 eV off, no better than no change), and oxynitrides, the interface's own dipole and the other properties are unchecked.", "properties": {"barrier for holes": {"bar": "missed, with an error in a change of 0.63 eV, where 0.5 was allowed and predicting no change gives 1.03", "least_change_taken_as_resolved": "0.65 eV"}}, "failed": {"barrier for electrons": "an error in a change of 1.63 eV, against a bar of 0.50 and 1.60 for predicting no change"}}, "known_limit": "Against 12 measured cases on GaN and SiC, ten of this method's conduction edges were within about 0.8 eV, as often high as low. MgO's was about 3 eV too low, and that of an oxide of Al and Ti 1.5 eV too high. So a change in the barrier for electrons between insulators was no better than predicting none.", "caveats": ["By our own rule, a cell is partly crystallised if its cations' strongest Bragg peak is over half a perfect crystal's. Glassy ones have 0.15 to 0.4 of it, and some lie between.", "The hybrid's gaps of these glasses can miss those of real films by about 2 eV either way. Silica's is 9.9 eV against a measured 8.9 (Afanas'ev and Stesmans, 2000), and MgO's barriers on GaN are 2.3 eV for holes and 0.1 for electrons, against a measured 1.2 and 2.8 (Supardan and colleagues, 2019)."], "against_photoemission": "This very pair wasn't compared. In the check's Ga₂O₃ on GaN, the insulator's conduction edge over the channel's valence edge is 0.38 eV below one group's measured value, and the barrier for holes is within 0.1 eV of one group's measured value. Nitrogen moves the valence edge, and this design may miss by another amount.", "quench_ps": 13.8, "partly_crystallised": false, "strongest_bragg_peak_of_the_cations": 0.272, "barriers_ev": {"electrons": 0.909, "holes": 0.031}, "r2scan_gap_at_one_k_point_ev": 1.194, "largest_force_left_ev_angstrom": 0.059, "structure_from_learned_potential": {"lattice_angstrom": [[9.567, 5.524, 0.0], [-9.567, 5.524, 0.0], [0.0, 0.0, 47.116]], "sites_fractional": [["Ga", 0.9989, 0.5033, 0.597], ["Ga", 0.1708, 0.8378, 0.5945], ["Ga", 0.0027, 0.0001, 0.5976], ["Ga", 0.1654, 0.3353, 0.5934], ["Ga", 0.3383, 0.6717, 0.5958], ["Ga", 0.3425, 0.1749, 0.5975], ["Ga", 0.5, 0.5088, 0.5943], ["Ga", 0.673, 0.8432, 0.5938], ["Ga", 0.5046, 0.0054, 0.597], ["Ga", 0.6698, 0.3418, 0.5952], ["Ga", 0.8363, 0.671, 0.594], ["Ga", 0.835, 0.1714, 0.594], ["N", 0.1681, 0.6678, 0.5828], ["N", 0.3386, 0.0069, 0.5828], ["N", 0.1711, 0.1685, 0.5827], ["N", 0.3314, 0.5038, 0.5808], ["N", 0.5032, 0.8391, 0.5816], ["N", 0.5022, 0.3405, 0.5818], ["N", 0.6702, 0.6738, 0.5816], ["N", 0.8411, 0.007, 0.5818], ["N", 0.6677, 0.1724, 0.5823], ["N", 0.8366, 0.5043, 0.5813], ["N", 0.0041, 0.8375, 0.5814], ["N", 0.9997, 0.3384, 0.5816], ["Ga", 0.1666, 0.6661, 0.5408], ["Ga", 0.3345, 0.0015, 0.5409], ["Ga", 0.1674, 0.1661, 0.5409], ["Ga", 0.3331, 0.5008, 0.5398], ["Ga", 0.4999, 0.834, 0.5403], ["Ga", 0.4997, 0.3336, 0.5405], ["Ga", 0.6671, 0.6674, 0.5401], ["Ga", 0.8352, 0.001, 0.5403], ["Ga", 0.6662, 0.1671, 0.5406], ["Ga", 0.8341, 0.5002, 0.5402], ["Ga", 0.0007, 0.8344, 0.5402], ["Ga", 0.9999, 0.3345, 0.5402], ["N", 0.0, 0.5, 0.5268], ["N", 0.1667, 0.8333, 0.5268], ["N", 0.0, 0.0, 0.5268], ["N", 0.1667, 0.3333, 0.5268], ["N", 0.3333, 0.6667, 0.5268], ["N", 0.3333, 0.1667, 0.5268], ["N", 0.5, 0.5, 0.5268], ["N", 0.6667, 0.8333, 0.5268], ["N", 0.5, 0.0, 0.5268], ["N", 0.6667, 0.3333, 0.5268], ["N", 0.8333, 0.6667, 0.5268], ["N", 0.8333, 0.1667, 0.5268], ["Ga", 0.0, 0.5, 0.4853], ["Ga", 0.1667, 0.8333, 0.4853], ["Ga", 0.0, 0.0, 0.4853], ["Ga", 0.1667, 0.3333, 0.4853], ["Ga", 0.3333, 0.6667, 0.4853], ["Ga", 0.3333, 0.1667, 0.4853], ["Ga", 0.5, 0.5, 0.4853], ["Ga", 0.6667, 0.8333, 0.4853], ["Ga", 0.5, 0.0, 0.4853], ["Ga", 0.6667, 0.3333, 0.4853], ["Ga", 0.8333, 0.6667, 0.4853], ["Ga", 0.8333, 0.1667, 0.4853], ["N", 0.1667, 0.6667, 0.4717], ["N", 0.3333, 1.0, 0.4717], ["N", 0.1667, 0.1667, 0.4717], ["N", 0.3333, 0.5, 0.4717], ["N", 0.5, 0.8333, 0.4717], ["N", 0.5, 0.3333, 0.4717], ["N", 0.6667, 0.6667, 0.4717], ["N", 0.8333, 1.0, 0.4717], ["N", 0.6667, 0.1667, 0.4717], ["N", 0.8333, 0.5, 0.4717], ["N", 0.0, 0.8333, 0.4717], ["N", 1.0, 0.3333, 0.4717], ["Ga", 0.1667, 0.6667, 0.4301], ["Ga", 0.3333, 1.0, 0.4301], ["Ga", 0.1667, 0.1667, 0.4301], ["Ga", 0.3333, 0.5, 0.4301], ["Ga", 0.5, 0.8333, 0.4301], ["Ga", 0.5, 0.3333, 0.4301], ["Ga", 0.6667, 0.6667, 0.4301], ["Ga", 0.8333, 1.0, 0.4301], ["Ga", 0.6667, 0.1667, 0.4301], ["Ga", 0.8333, 0.5, 0.4301], ["Ga", 0.0, 0.8333, 0.4301], ["Ga", 1.0, 0.3333, 0.4301], ["N", 0.0, 0.5, 0.4165], ["N", 0.1667, 0.8333, 0.4165], ["N", 0.0, 0.0, 0.4165], ["N", 0.1667, 0.3333, 0.4165], ["N", 0.3333, 0.6667, 0.4165], ["N", 0.3333, 0.1667, 0.4165], ["N", 0.5, 0.5, 0.4165], ["N", 0.6667, 0.8333, 0.4165], ["N", 0.5, 0.0, 0.4165], ["N", 0.6667, 0.3333, 0.4165], ["N", 0.8333, 0.6667, 0.4165], ["N", 0.8333, 0.1667, 0.4165], ["Ga", 0.0, 0.5, 0.375], ["Ga", 0.1667, 0.8333, 0.375], ["Ga", 0.0, 0.0, 0.375], ["Ga", 0.1667, 0.3333, 0.375], ["Ga", 0.3333, 0.6667, 0.375], ["Ga", 0.3333, 0.1667, 0.375], ["Ga", 0.5, 0.5, 0.375], ["Ga", 0.6667, 0.8333, 0.375], ["Ga", 0.5, 0.0, 0.375], ["Ga", 0.6667, 0.3333, 0.375], ["Ga", 0.8333, 0.6667, 0.375], ["Ga", 0.8333, 0.1667, 0.375], ["N", 0.1667, 0.6667, 0.3614], ["N", 0.3333, 1.0, 0.3614], ["N", 0.1667, 0.1667, 0.3614], ["N", 0.3333, 0.5, 0.3614], ["N", 0.5, 0.8333, 0.3614], ["N", 0.5, 0.3333, 0.3614], ["N", 0.6667, 0.6667, 0.3614], ["N", 0.8333, 1.0, 0.3614], ["N", 0.6667, 0.1667, 0.3614], ["N", 0.8333, 0.5, 0.3614], ["N", 0.0, 0.8333, 0.3614], ["N", 1.0, 0.3333, 0.3614], ["H", 0.3333, 1.0, 0.3398], ["H", 0.1667, 0.1667, 0.3398], ["H", 0.3333, 0.5, 0.3398], ["H", 0.5, 0.8333, 0.3398], ["H", 0.6667, 0.6667, 0.3398], ["H", 0.6667, 0.1667, 0.3398], ["H", 0.8333, 0.5, 0.3398], ["H", 0.0, 0.8333, 0.3398], ["H", 1.0, 0.3333, 0.3398], ["Ga", 0.9996, 0.4958, 0.9999], ["Ga", 0.1665, 0.824, 0.0041], ["Ga", 0.9932, 0.9967, 0.0027], ["Ga", 0.166, 0.3308, 0.9997], ["Ga", 0.3336, 0.6634, 0.0002], ["Ga", 0.3241, 0.1566, 0.9982], ["Ga", 0.4984, 0.496, 0.0011], ["Ga", 0.6639, 0.8281, 0.0001], ["Ga", 0.5045, 0.9977, 0.0004], ["Ga", 0.6656, 0.3297, 0.9981], ["Ga", 0.8325, 0.6607, 0.0003], ["Ga", 0.8344, 0.1639, 0.0004], ["N", 0.1656, 0.6577, 0.0147], ["N", 0.3346, 0.9967, 0.0131], ["N", 0.1633, 0.1643, 0.0136], ["N", 0.3314, 0.4957, 0.0138], ["N", 0.4986, 0.8286, 0.0143], ["N", 0.4946, 0.3247, 0.0117], ["N", 0.6666, 0.6627, 0.014], ["N", 0.827, 0.9956, 0.0144], ["N", 0.6692, 0.1672, 0.0134], ["N", 0.833, 0.4947, 0.0131], ["N", 0.9985, 0.8294, 0.0142], ["N", 0.0005, 0.3312, 0.0134], ["Ga", 0.1667, 0.6645, 0.0559], ["Ga", 0.3346, 0.0008, 0.0551], ["Ga", 0.167, 0.1672, 0.0551], ["Ga", 0.333, 0.4996, 0.0552], ["Ga", 0.5, 0.8327, 0.0553], ["Ga", 0.4995, 0.3318, 0.0543], ["Ga", 0.6669, 0.6666, 0.0553], ["Ga", 0.8319, 0.9995, 0.0556], ["Ga", 0.6674, 0.1673, 0.0549], ["Ga", 0.8333, 0.499, 0.0548], ["Ga", 0.9991, 0.8324, 0.0557], ["Ga", 0.0004, 0.3332, 0.055], ["N", 0.0, 0.5, 0.0687], ["N", 0.1667, 0.8333, 0.0687], ["N", 0.0, 0.0, 0.0687], ["N", 0.1667, 0.3333, 0.0687], ["N", 0.3333, 0.6667, 0.0687], ["N", 0.3333, 0.1667, 0.0687], ["N", 0.5, 0.5, 0.0687], ["N", 0.6667, 0.8333, 0.0687], ["N", 0.5, 0.0, 0.0687], ["N", 0.6667, 0.3333, 0.0687], ["N", 0.8333, 0.6667, 0.0687], ["N", 0.8333, 0.1667, 0.0687], ["Ga", 0.0, 0.5, 0.1102], ["Ga", 0.1667, 0.8333, 0.1102], ["Ga", 0.0, 0.0, 0.1102], ["Ga", 0.1667, 0.3333, 0.1102], ["Ga", 0.3333, 0.6667, 0.1102], ["Ga", 0.3333, 0.1667, 0.1102], ["Ga", 0.5, 0.5, 0.1102], ["Ga", 0.6667, 0.8333, 0.1102], ["Ga", 0.5, 0.0, 0.1102], ["Ga", 0.6667, 0.3333, 0.1102], ["Ga", 0.8333, 0.6667, 0.1102], ["Ga", 0.8333, 0.1667, 0.1102], ["N", 0.1667, 0.6667, 0.1238], ["N", 0.3333, 1.0, 0.1238], ["N", 0.1667, 0.1667, 0.1238], ["N", 0.3333, 0.5, 0.1238], ["N", 0.5, 0.8333, 0.1238], ["N", 0.5, 0.3333, 0.1238], ["N", 0.6667, 0.6667, 0.1238], ["N", 0.8333, 1.0, 0.1238], ["N", 0.6667, 0.1667, 0.1238], ["N", 0.8333, 0.5, 0.1238], ["N", 0.0, 0.8333, 0.1238], ["N", 1.0, 0.3333, 0.1238], ["Ga", 0.1667, 0.6667, 0.1654], ["Ga", 0.3333, 1.0, 0.1654], ["Ga", 0.1667, 0.1667, 0.1654], ["Ga", 0.3333, 0.5, 0.1654], ["Ga", 0.5, 0.8333, 0.1654], ["Ga", 0.5, 0.3333, 0.1654], ["Ga", 0.6667, 0.6667, 0.1654], ["Ga", 0.8333, 1.0, 0.1654], ["Ga", 0.6667, 0.1667, 0.1654], ["Ga", 0.8333, 0.5, 0.1654], ["Ga", 0.0, 0.8333, 0.1654], ["Ga", 1.0, 0.3333, 0.1654], ["N", 0.0, 0.5, 0.179], ["N", 0.1667, 0.8333, 0.179], ["N", 0.0, 0.0, 0.179], ["N", 0.1667, 0.3333, 0.179], ["N", 0.3333, 0.6667, 0.179], ["N", 0.3333, 0.1667, 0.179], ["N", 0.5, 0.5, 0.179], ["N", 0.6667, 0.8333, 0.179], ["N", 0.5, 0.0, 0.179], ["N", 0.6667, 0.3333, 0.179], ["N", 0.8333, 0.6667, 0.179], ["N", 0.8333, 0.1667, 0.179], ["Ga", 0.0, 0.5, 0.2205], ["Ga", 0.1667, 0.8333, 0.2205], ["Ga", 0.0, 0.0, 0.2205], ["Ga", 0.1667, 0.3333, 0.2205], ["Ga", 0.3333, 0.6667, 0.2205], ["Ga", 0.3333, 0.1667, 0.2205], ["Ga", 0.5, 0.5, 0.2205], ["Ga", 0.6667, 0.8333, 0.2205], ["Ga", 0.5, 0.0, 0.2205], ["Ga", 0.6667, 0.3333, 0.2205], ["Ga", 0.8333, 0.6667, 0.2205], ["Ga", 0.8333, 0.1667, 0.2205], ["N", 0.1667, 0.6667, 0.2341], ["N", 0.3333, 1.0, 0.2341], ["N", 0.1667, 0.1667, 0.2341], ["N", 0.3333, 0.5, 0.2341], ["N", 0.5, 0.8333, 0.2341], ["N", 0.5, 0.3333, 0.2341], ["N", 0.6667, 0.6667, 0.2341], ["N", 0.8333, 1.0, 0.2341], ["N", 0.6667, 0.1667, 0.2341], ["N", 0.8333, 0.5, 0.2341], ["N", 0.0, 0.8333, 0.2341], ["N", 1.0, 0.3333, 0.2341], ["H", 0.3333, 1.0, 0.2557], ["H", 0.1667, 0.1667, 0.2557], ["H", 0.3333, 0.5, 0.2557], ["H", 0.5, 0.8333, 0.2557], ["H", 0.6667, 0.6667, 0.2557], ["H", 0.6667, 0.1667, 0.2557], ["H", 0.8333, 0.5, 0.2557], ["H", 0.0, 0.8333, 0.2557], ["H", 1.0, 0.3333, 0.2557], ["Sc", 0.609, 0.6588, 0.8217], ["O", 0.2101, 0.6878, 0.9063], ["O", 0.499, 0.6216, 0.8584], ["Sc", 0.33, 0.6221, 0.8766], ["O", 0.3163, 0.4759, 0.6866], ["N", 0.0258, 0.9961, 0.6382], ["O", 0.6639, 0.567, 0.914], ["Ga", 0.9949, 0.6358, 0.7126], ["O", 0.5298, 0.7398, 0.7871], ["Ga", 0.9095, 0.7758, 0.828], ["O", 0.7559, 0.6089, 0.8403], ["Ga", 0.1654, 0.6622, 0.9435], ["Ga", 0.8265, 0.9808, 0.9418], ["O", 0.3349, 0.791, 0.8566], ["O", 0.0151, 0.2977, 0.6876], ["N", 0.5054, 0.9965, 0.6378], ["Ga", 0.2999, 0.0171, 0.772], ["O", 0.852, 0.8639, 0.9124], ["O", 0.1354, 0.79, 0.9651], ["Ga", 0.4982, 0.1972, 0.8713], ["N", 0.0314, 0.177, 0.7345], ["Ga", 0.0743, 0.401, 0.8182], ["Ga", 0.3016, 0.4888, 0.6482], ["O", 0.6669, 0.3755, 0.6338], ["O", 0.684, 0.8669, 0.634], ["O", 0.5057, 0.8776, 0.7362], ["Ga", 0.1601, 0.0601, 0.8603], ["N", 0.4849, 0.5238, 0.6343], ["Ga", 0.1903, 0.3369, 0.7124], ["Ga", 0.6411, 0.9694, 0.8853], ["O", 0.9689, 0.7204, 0.6818], ["O", 0.379, 0.0606, 0.7347], ["Sc", 0.3496, 0.5384, 0.7766], ["N", 0.3333, 0.6692, 0.9591], ["O", 0.0449, 0.7446, 0.8108], ["O", 0.7458, 0.0574, 0.9174], ["Ga", 0.3485, 0.8821, 0.7232], ["Ga", 0.434, 0.3075, 0.8144], ["Ga", 0.7369, 0.4946, 0.7671], ["Ga", 0.5238, 0.908, 0.779], ["Ga", 0.6658, 0.6635, 0.9458], ["O", 0.6713, 0.3236, 0.9589], ["O", 0.905, 0.6034, 0.7479], ["N", 0.092, 0.1412, 0.8885], ["Sc", 0.3352, 0.8928, 0.8934], ["Ga", 0.5497, 0.705, 0.6502], ["O", 0.3103, 0.0472, 0.8728], ["Ga", 0.9634, 0.7799, 0.8974], ["Ga", 0.1739, 0.1698, 0.6443], ["O", 0.795, 0.8484, 0.8168], ["Ga", 0.5171, 0.3863, 0.6501], ["N", 0.3466, 0.2025, 0.7797], ["N", 0.9946, 0.8762, 0.8616], ["O", 0.3532, 0.3109, 0.7141], ["N", 0.3564, 0.676, 0.6374], ["Sc", 0.6197, 0.152, 0.9297], ["Ga", 0.339, 0.5066, 0.9444], ["Ga", 0.1681, 0.1745, 0.7958], ["Ga", 0.9877, 0.3261, 0.6504], ["O", 0.4115, 0.0449, 0.9243], ["O", 0.4888, 0.8249, 0.905], ["O", 0.7619, 0.9698, 0.8601], ["O", 0.3397, 0.902, 0.6846], ["Sc", 0.442, 0.098, 0.6669], ["N", 0.3584, 0.2032, 0.6408], ["Ga", 0.1064, 0.9304, 0.9521], ["N", 0.6641, 0.8227, 0.9588], ["Ga", 0.7577, 0.4811, 0.933], ["O", 0.4555, 0.2927, 0.9006], ["O", 0.86, 0.6805, 0.6327], ["Sc", 0.2349, 0.7531, 0.8204], ["Ga", 0.4927, 0.5213, 0.7046], ["O", 0.6184, 0.3657, 0.7401], ["Ga", 0.8286, 0.0355, 0.8171], ["O", 0.8827, 0.1667, 0.9618], ["O", 0.569, 0.7185, 0.689], ["Ga", 0.7734, 0.2358, 0.7826], ["Ga", 0.6481, 0.8706, 0.714], ["Ga", 0.0067, 0.3288, 0.9427], ["O", 0.927, 0.6049, 0.9088], ["O", 0.831, 0.1734, 0.6342], ["O", 0.2596, 0.1102, 0.9607], ["O", 0.4944, 0.5139, 0.9618], ["O", 0.0064, 0.3583, 0.9039], ["O", 0.5643, 0.0814, 0.8814], ["Ga", 0.7416, 0.4354, 0.8334], ["Ga", 0.6814, 0.0233, 0.6515], ["O", 0.8951, 0.4416, 0.8501], ["Ga", 0.6606, 0.7228, 0.7609], ["O", 0.8746, 0.4602, 0.6971], ["O", 0.5084, 0.5751, 0.7422], ["O", 0.1752, 0.3531, 0.9589], ["O", 0.169, 0.7317, 0.7302], ["Ga", 0.9083, 0.4446, 0.8882], ["O", 0.6069, 0.212, 0.6863], ["N", 0.9572, 0.3727, 0.7859], ["O", 0.7824, 0.2248, 0.7369], ["O", 0.0972, 0.9288, 0.7603], ["O", 0.2106, 0.4605, 0.7417], ["O", 0.7375, 0.0268, 0.6894], ["O", 0.741, 0.3408, 0.9076], ["O", 0.6139, 0.4812, 0.6826], ["O", 0.0147, 0.4916, 0.9589], ["O", 0.457, 0.4779, 0.8037], ["Ga", 0.5028, 0.8298, 0.9451], ["O", 0.1795, 0.833, 0.6344], ["O", 0.3634, 0.5005, 0.9064], ["O", 0.1325, 0.9101, 0.9147], ["N", 0.7804, 0.8742, 0.7393], ["O", 0.9685, 0.2094, 0.8367], ["O", 0.9688, 0.9659, 0.9636], ["O", 0.707, 0.3656, 0.7952], ["O", 0.2251, 0.5895, 0.8034], ["Ga", 0.8803, 0.1678, 0.7125], ["Sc", 0.078, 0.7428, 0.7685], ["Ga", 0.0557, 0.3241, 0.7617], ["Ga", 0.9625, 0.9935, 0.7523], ["Ga", 0.7167, 0.3171, 0.7147], ["Ga", 0.9098, 0.9786, 0.8799], ["O", 0.245, 0.1801, 0.8307], ["N", 0.5515, 0.3391, 0.8457], ["Ga", 0.4229, 0.2504, 0.7416], ["Ga", 0.0172, 0.8314, 0.6501], ["O", 0.9703, 0.4754, 0.637], ["N", 0.1487, 0.3243, 0.6345], ["Sc", 0.8195, 0.5215, 0.6603], ["Sc", 0.5201, 0.4843, 0.8837], ["O", 0.1851, 0.3458, 0.7922], ["O", 0.9831, 0.0613, 0.7899], ["O", 0.1682, 0.4551, 0.855], ["O", 0.7253, 0.6345, 0.784], ["N", 0.3327, 0.8781, 0.7848], ["Ga", 0.332, 0.8215, 0.6498], ["N", 0.6878, 0.0537, 0.7959], ["Ga", 0.0678, 0.2818, 0.872], ["O", 0.8035, 0.6307, 0.9613], ["O", 0.5506, 0.9994, 0.9628], ["Sc", 0.2956, 0.1326, 0.9171]]}, "structure_after_r2scan": {"lattice_angstrom": [[9.567, 5.524, 0.0], [-9.567, 5.524, 0.0], [0.0, 0.0, 47.116]], "sites_fractional": [["Ga", 0.9981, 0.5028, 0.5971], ["Ga", 0.1699, 0.8374, 0.5947], ["Ga", 0.0025, 0.9998, 0.5977], ["Ga", 0.1647, 0.3353, 0.5936], ["Ga", 0.3379, 0.6717, 0.596], ["Ga", 0.3419, 0.1747, 0.5979], ["Ga", 0.4993, 0.5085, 0.5945], ["Ga", 0.6722, 0.8428, 0.5942], ["Ga", 0.5038, 0.0053, 0.5973], ["Ga", 0.6692, 0.3421, 0.5953], ["Ga", 0.8358, 0.6706, 0.5942], ["Ga", 0.8343, 0.1712, 0.5942], ["N", 0.1676, 0.6678, 0.5828], ["N", 0.3378, 0.0067, 0.5829], ["N", 0.1707, 0.1687, 0.5827], ["N", 0.331, 0.5038, 0.5808], ["N", 0.5029, 0.8391, 0.5816], ["N", 0.5013, 0.3403, 0.5819], ["N", 0.6697, 0.6737, 0.5817], ["N", 0.8403, 0.0068, 0.5819], ["N", 0.6672, 0.1725, 0.5824], ["N", 0.8363, 0.5043, 0.5813], ["N", 0.0037, 0.8373, 0.5814], ["N", 0.999, 0.338, 0.5815], ["Ga", 0.1665, 0.6661, 0.541], ["Ga", 0.3345, 0.0016, 0.5411], ["Ga", 0.1675, 0.1662, 0.5411], ["Ga", 0.333, 0.5008, 0.54], ["Ga", 0.5, 0.8341, 0.5405], ["Ga", 0.4996, 0.3336, 0.5406], ["Ga", 0.6671, 0.6675, 0.5403], ["Ga", 0.8351, 0.0009, 0.5404], ["Ga", 0.666, 0.1671, 0.5408], ["Ga", 0.8341, 0.5003, 0.5403], ["Ga", 0.0007, 0.8344, 0.5404], ["Ga", 0.9998, 0.3345, 0.5403], ["N", 0.0, 0.5, 0.5268], ["N", 0.1667, 0.8333, 0.5268], ["N", 0.0, 0.0, 0.5268], ["N", 0.1667, 0.3333, 0.5268], ["N", 0.3333, 0.6667, 0.5268], ["N", 0.3333, 0.1667, 0.5268], ["N", 0.5, 0.5, 0.5268], ["N", 0.6667, 0.8333, 0.5268], ["N", 0.5, 0.0, 0.5268], ["N", 0.6667, 0.3333, 0.5268], ["N", 0.8333, 0.6667, 0.5268], ["N", 0.8333, 0.1667, 0.5268], ["Ga", 0.0, 0.5, 0.4853], ["Ga", 0.1667, 0.8333, 0.4853], ["Ga", 0.0, 0.0, 0.4853], ["Ga", 0.1667, 0.3333, 0.4853], ["Ga", 0.3333, 0.6667, 0.4853], ["Ga", 0.3333, 0.1667, 0.4853], ["Ga", 0.5, 0.5, 0.4853], ["Ga", 0.6667, 0.8333, 0.4853], ["Ga", 0.5, 0.0, 0.4853], ["Ga", 0.6667, 0.3333, 0.4853], ["Ga", 0.8333, 0.6667, 0.4853], ["Ga", 0.8333, 0.1667, 0.4853], ["N", 0.1667, 0.6667, 0.4717], ["N", 0.3333, 1.0, 0.4717], ["N", 0.1667, 0.1667, 0.4717], ["N", 0.3333, 0.5, 0.4717], ["N", 0.5, 0.8333, 0.4717], ["N", 0.5, 0.3333, 0.4717], ["N", 0.6667, 0.6667, 0.4717], ["N", 0.8333, 1.0, 0.4717], ["N", 0.6667, 0.1667, 0.4717], ["N", 0.8333, 0.5, 0.4717], ["N", 0.0, 0.8333, 0.4717], ["N", 1.0, 0.3333, 0.4717], ["Ga", 0.1667, 0.6667, 0.4301], ["Ga", 0.3333, 1.0, 0.4301], ["Ga", 0.1667, 0.1667, 0.4301], ["Ga", 0.3333, 0.5, 0.4301], ["Ga", 0.5, 0.8333, 0.4301], ["Ga", 0.5, 0.3333, 0.4301], ["Ga", 0.6667, 0.6667, 0.4301], ["Ga", 0.8333, 1.0, 0.4301], ["Ga", 0.6667, 0.1667, 0.4301], ["Ga", 0.8333, 0.5, 0.4301], ["Ga", 0.0, 0.8333, 0.4301], ["Ga", 1.0, 0.3333, 0.4301], ["N", 0.0, 0.5, 0.4165], ["N", 0.1667, 0.8333, 0.4165], ["N", 0.0, 0.0, 0.4165], ["N", 0.1667, 0.3333, 0.4165], ["N", 0.3333, 0.6667, 0.4165], ["N", 0.3333, 0.1667, 0.4165], ["N", 0.5, 0.5, 0.4165], ["N", 0.6667, 0.8333, 0.4165], ["N", 0.5, 0.0, 0.4165], ["N", 0.6667, 0.3333, 0.4165], ["N", 0.8333, 0.6667, 0.4165], ["N", 0.8333, 0.1667, 0.4165], ["Ga", 0.0, 0.5, 0.375], ["Ga", 0.1667, 0.8333, 0.375], ["Ga", 0.0, 0.0, 0.375], ["Ga", 0.1667, 0.3333, 0.375], ["Ga", 0.3333, 0.6667, 0.375], ["Ga", 0.3333, 0.1667, 0.375], ["Ga", 0.5, 0.5, 0.375], ["Ga", 0.6667, 0.8333, 0.375], ["Ga", 0.5, 0.0, 0.375], ["Ga", 0.6667, 0.3333, 0.375], ["Ga", 0.8333, 0.6667, 0.375], ["Ga", 0.8333, 0.1667, 0.375], ["N", 0.1667, 0.6667, 0.3614], ["N", 0.3333, 1.0, 0.3614], ["N", 0.1667, 0.1667, 0.3614], ["N", 0.3333, 0.5, 0.3614], ["N", 0.5, 0.8333, 0.3614], ["N", 0.5, 0.3333, 0.3614], ["N", 0.6667, 0.6667, 0.3614], ["N", 0.8333, 1.0, 0.3614], ["N", 0.6667, 0.1667, 0.3614], ["N", 0.8333, 0.5, 0.3614], ["N", 0.0, 0.8333, 0.3614], ["N", 1.0, 0.3333, 0.3614], ["H", 0.3333, 1.0, 0.3398], ["H", 0.1667, 0.1667, 0.3398], ["H", 0.3333, 0.5, 0.3398], ["H", 0.5, 0.8333, 0.3398], ["H", 0.6667, 0.6667, 0.3398], ["H", 0.6667, 0.1667, 0.3398], ["H", 0.8333, 0.5, 0.3398], ["H", 0.0, 0.8333, 0.3398], ["H", 1.0, 0.3333, 0.3398], ["Ga", 0.9988, 0.4951, 0.9997], ["Ga", 0.1658, 0.8235, 0.0037], ["Ga", 0.9927, 0.996, 0.0022], ["Ga", 0.1653, 0.3306, 0.9994], ["Ga", 0.3331, 0.6632, 0.9999], ["Ga", 0.3225, 0.1559, 0.9978], ["Ga", 0.4979, 0.4959, 0.0008], ["Ga", 0.6632, 0.8274, 0.9997], ["Ga", 0.5043, 0.9978, 0.0001], ["Ga", 0.665, 0.3295, 0.9977], ["Ga", 0.8319, 0.6602, 1.0], ["Ga", 0.8343, 0.1634, 0.0001], ["N", 0.1651, 0.6573, 0.0147], ["N", 0.3342, 0.9963, 0.0129], ["N", 0.1622, 0.164, 0.0135], ["N", 0.331, 0.4955, 0.0137], ["N", 0.4983, 0.8286, 0.0141], ["N", 0.4938, 0.3243, 0.0116], ["N", 0.6662, 0.6623, 0.0139], ["N", 0.8267, 0.9949, 0.0144], ["N", 0.6692, 0.1671, 0.0132], ["N", 0.8326, 0.4944, 0.013], ["N", 0.9981, 0.8289, 0.0142], ["N", 0.0001, 0.3308, 0.0135], ["Ga", 0.1666, 0.6645, 0.0557], ["Ga", 0.3346, 0.0007, 0.0548], ["Ga", 0.1668, 0.1673, 0.0549], ["Ga", 0.3328, 0.4995, 0.055], ["Ga", 0.4999, 0.8327, 0.0551], ["Ga", 0.4993, 0.3317, 0.054], ["Ga", 0.6668, 0.6666, 0.0551], ["Ga", 0.8318, 0.9994, 0.0554], ["Ga", 0.6674, 0.1673, 0.0546], ["Ga", 0.8332, 0.499, 0.0546], ["Ga", 0.9989, 0.8324, 0.0555], ["Ga", 0.0004, 0.3333, 0.0549], ["N", 0.0, 0.5, 0.0687], ["N", 0.1667, 0.8333, 0.0687], ["N", 0.0, 0.0, 0.0687], ["N", 0.1667, 0.3333, 0.0687], ["N", 0.3333, 0.6667, 0.0687], ["N", 0.3333, 0.1667, 0.0687], ["N", 0.5, 0.5, 0.0687], ["N", 0.6667, 0.8333, 0.0687], ["N", 0.5, 0.0, 0.0687], ["N", 0.6667, 0.3333, 0.0687], ["N", 0.8333, 0.6667, 0.0687], ["N", 0.8333, 0.1667, 0.0687], ["Ga", 0.0, 0.5, 0.1102], ["Ga", 0.1667, 0.8333, 0.1102], ["Ga", 0.0, 0.0, 0.1102], ["Ga", 0.1667, 0.3333, 0.1102], ["Ga", 0.3333, 0.6667, 0.1102], ["Ga", 0.3333, 0.1667, 0.1102], ["Ga", 0.5, 0.5, 0.1102], ["Ga", 0.6667, 0.8333, 0.1102], ["Ga", 0.5, 0.0, 0.1102], ["Ga", 0.6667, 0.3333, 0.1102], ["Ga", 0.8333, 0.6667, 0.1102], ["Ga", 0.8333, 0.1667, 0.1102], ["N", 0.1667, 0.6667, 0.1238], ["N", 0.3333, 1.0, 0.1238], ["N", 0.1667, 0.1667, 0.1238], ["N", 0.3333, 0.5, 0.1238], ["N", 0.5, 0.8333, 0.1238], ["N", 0.5, 0.3333, 0.1238], ["N", 0.6667, 0.6667, 0.1238], ["N", 0.8333, 1.0, 0.1238], ["N", 0.6667, 0.1667, 0.1238], ["N", 0.8333, 0.5, 0.1238], ["N", 0.0, 0.8333, 0.1238], ["N", 1.0, 0.3333, 0.1238], ["Ga", 0.1667, 0.6667, 0.1654], ["Ga", 0.3333, 1.0, 0.1654], ["Ga", 0.1667, 0.1667, 0.1654], ["Ga", 0.3333, 0.5, 0.1654], ["Ga", 0.5, 0.8333, 0.1654], ["Ga", 0.5, 0.3333, 0.1654], ["Ga", 0.6667, 0.6667, 0.1654], ["Ga", 0.8333, 1.0, 0.1654], ["Ga", 0.6667, 0.1667, 0.1654], ["Ga", 0.8333, 0.5, 0.1654], ["Ga", 0.0, 0.8333, 0.1654], ["Ga", 1.0, 0.3333, 0.1654], ["N", 0.0, 0.5, 0.179], ["N", 0.1667, 0.8333, 0.179], ["N", 0.0, 0.0, 0.179], ["N", 0.1667, 0.3333, 0.179], ["N", 0.3333, 0.6667, 0.179], ["N", 0.3333, 0.1667, 0.179], ["N", 0.5, 0.5, 0.179], ["N", 0.6667, 0.8333, 0.179], ["N", 0.5, 0.0, 0.179], ["N", 0.6667, 0.3333, 0.179], ["N", 0.8333, 0.6667, 0.179], ["N", 0.8333, 0.1667, 0.179], ["Ga", 0.0, 0.5, 0.2205], ["Ga", 0.1667, 0.8333, 0.2205], ["Ga", 0.0, 0.0, 0.2205], ["Ga", 0.1667, 0.3333, 0.2205], ["Ga", 0.3333, 0.6667, 0.2205], ["Ga", 0.3333, 0.1667, 0.2205], ["Ga", 0.5, 0.5, 0.2205], ["Ga", 0.6667, 0.8333, 0.2205], ["Ga", 0.5, 0.0, 0.2205], ["Ga", 0.6667, 0.3333, 0.2205], ["Ga", 0.8333, 0.6667, 0.2205], ["Ga", 0.8333, 0.1667, 0.2205], ["N", 0.1667, 0.6667, 0.2341], ["N", 0.3333, 1.0, 0.2341], ["N", 0.1667, 0.1667, 0.2341], ["N", 0.3333, 0.5, 0.2341], ["N", 0.5, 0.8333, 0.2341], ["N", 0.5, 0.3333, 0.2341], ["N", 0.6667, 0.6667, 0.2341], ["N", 0.8333, 1.0, 0.2341], ["N", 0.6667, 0.1667, 0.2341], ["N", 0.8333, 0.5, 0.2341], ["N", 0.0, 0.8333, 0.2341], ["N", 1.0, 0.3333, 0.2341], ["H", 0.3333, 1.0, 0.2557], ["H", 0.1667, 0.1667, 0.2557], ["H", 0.3333, 0.5, 0.2557], ["H", 0.5, 0.8333, 0.2557], ["H", 0.6667, 0.6667, 0.2557], ["H", 0.6667, 0.1667, 0.2557], ["H", 0.8333, 0.5, 0.2557], ["H", 0.0, 0.8333, 0.2557], ["H", 1.0, 0.3333, 0.2557], ["Sc", 0.6083, 0.6594, 0.8216], ["O", 0.2068, 0.6855, 0.9062], ["O", 0.4981, 0.6207, 0.8585], ["Sc", 0.33, 0.6231, 0.8762], ["O", 0.3141, 0.477, 0.6867], ["N", 0.0266, 0.9959, 0.6381], ["O", 0.6614, 0.5653, 0.9138], ["Ga", 0.9936, 0.6329, 0.7126], ["O", 0.5291, 0.7406, 0.7871], ["Ga", 0.908, 0.7756, 0.8279], ["O", 0.7546, 0.6086, 0.8402], ["Ga", 0.163, 0.6602, 0.9433], ["Ga", 0.824, 0.9788, 0.9414], ["O", 0.3328, 0.7917, 0.8569], ["O", 0.0119, 0.298, 0.6877], ["N", 0.5037, 0.9966, 0.638], ["Ga", 0.2954, 0.0168, 0.7715], ["O", 0.849, 0.8633, 0.9121], ["O", 0.1335, 0.7881, 0.965], ["Ga", 0.495, 0.1956, 0.8709], ["N", 0.0291, 0.1783, 0.7345], ["Ga", 0.0725, 0.4026, 0.8183], ["Ga", 0.2998, 0.4892, 0.6486], ["O", 0.6658, 0.3785, 0.6335], ["O", 0.6812, 0.8667, 0.634], ["O", 0.5056, 0.8791, 0.7363], ["Ga", 0.158, 0.0591, 0.86], ["N", 0.4826, 0.5236, 0.6344], ["Ga", 0.1891, 0.3376, 0.7128], ["Ga", 0.6394, 0.9707, 0.8853], ["O", 0.9691, 0.7183, 0.6818], ["O", 0.3759, 0.0606, 0.7341], ["Sc", 0.348, 0.5391, 0.777], ["N", 0.332, 0.6693, 0.9589], ["O", 0.0455, 0.7461, 0.8109], ["O", 0.7434, 0.057, 0.9176], ["Ga", 0.3468, 0.8811, 0.7237], ["Ga", 0.4332, 0.3079, 0.8141], ["Ga", 0.7345, 0.494, 0.7671], ["Ga", 0.5231, 0.9091, 0.7788], ["Ga", 0.6649, 0.6635, 0.9453], ["O", 0.6697, 0.3236, 0.9588], ["O", 0.9024, 0.6014, 0.7477], ["N", 0.0922, 0.1413, 0.8884], ["Sc", 0.3302, 0.8909, 0.8936], ["Ga", 0.5478, 0.7048, 0.6505], ["O", 0.3077, 0.0466, 0.8729], ["Ga", 0.9602, 0.7789, 0.897], ["Ga", 0.1729, 0.1704, 0.6448], ["O", 0.7942, 0.8491, 0.8168], ["Ga", 0.5158, 0.3867, 0.6504], ["N", 0.3437, 0.203, 0.7793], ["N", 0.992, 0.8763, 0.8615], ["O", 0.3497, 0.3097, 0.7139], ["N", 0.3558, 0.6763, 0.6373], ["Sc", 0.615, 0.1508, 0.9292], ["Ga", 0.338, 0.5074, 0.9441], ["Ga", 0.1673, 0.1765, 0.7958], ["Ga", 0.9858, 0.3255, 0.6506], ["O", 0.4064, 0.0427, 0.9247], ["O", 0.4865, 0.8256, 0.905], ["O", 0.7601, 0.9707, 0.8602], ["O", 0.3386, 0.8994, 0.685], ["Sc", 0.4383, 0.0963, 0.6677], ["N", 0.3573, 0.2034, 0.6409], ["Ga", 0.1039, 0.9277, 0.9517], ["N", 0.662, 0.8215, 0.9586], ["Ga", 0.7561, 0.4805, 0.9325], ["O", 0.4537, 0.2907, 0.9006], ["O", 0.8601, 0.6808, 0.6326], ["Sc", 0.236, 0.7566, 0.8202], ["Ga", 0.4905, 0.522, 0.7048], ["O", 0.6158, 0.3664, 0.7399], ["Ga", 0.8275, 0.0361, 0.817], ["O", 0.884, 0.1651, 0.9619], ["O", 0.5661, 0.7192, 0.6891], ["Ga", 0.7725, 0.2369, 0.7827], ["Ga", 0.6472, 0.8715, 0.7142], ["Ga", 0.0052, 0.3267, 0.9424], ["O", 0.9243, 0.6039, 0.9086], ["O", 0.8295, 0.1727, 0.6342], ["O", 0.2551, 0.1078, 0.9607], ["O", 0.493, 0.5148, 0.9617], ["O", 0.0043, 0.3567, 0.9038], ["O", 0.5619, 0.0818, 0.8819], ["Ga", 0.7385, 0.4346, 0.8335], ["Ga", 0.6795, 0.0236, 0.6519], ["O", 0.8915, 0.4397, 0.85], ["Ga", 0.6594, 0.7233, 0.761], ["O", 0.8712, 0.4587, 0.6969], ["O", 0.507, 0.5758, 0.7422], ["O", 0.1748, 0.3537, 0.9589], ["O", 0.1666, 0.7321, 0.7303], ["Ga", 0.9065, 0.4433, 0.8881], ["O", 0.6054, 0.2134, 0.6858], ["N", 0.9557, 0.3743, 0.7861], ["O", 0.7786, 0.2244, 0.7371], ["O", 0.0948, 0.9285, 0.76], ["O", 0.2103, 0.4619, 0.742], ["O", 0.7358, 0.0276, 0.6895], ["O", 0.7393, 0.3398, 0.9075], ["O", 0.6122, 0.4832, 0.6826], ["O", 0.0137, 0.4892, 0.9591], ["O", 0.4572, 0.4788, 0.8036], ["Ga", 0.5014, 0.8297, 0.9448], ["O", 0.1788, 0.8325, 0.6345], ["O", 0.362, 0.501, 0.9063], ["O", 0.1297, 0.9082, 0.9144], ["N", 0.7795, 0.8743, 0.7392], ["O", 0.968, 0.2091, 0.8369], ["O", 0.9652, 0.9609, 0.9634], ["O", 0.7034, 0.3647, 0.7952], ["O", 0.2251, 0.5923, 0.8036], ["Ga", 0.8783, 0.1691, 0.7129], ["Sc", 0.0735, 0.7418, 0.7685], ["Ga", 0.0547, 0.3258, 0.7619], ["Ga", 0.9608, 0.9948, 0.7526], ["Ga", 0.7131, 0.3163, 0.7147], ["Ga", 0.9084, 0.9795, 0.8797], ["O", 0.2435, 0.1795, 0.8306], ["N", 0.5488, 0.3388, 0.8457], ["Ga", 0.4209, 0.2508, 0.7415], ["Ga", 0.0162, 0.8309, 0.6504], ["O", 0.9686, 0.4742, 0.6367], ["N", 0.1472, 0.3245, 0.6346], ["Sc", 0.8186, 0.5214, 0.6604], ["Sc", 0.5172, 0.482, 0.8833], ["O", 0.1836, 0.3473, 0.7925], ["O", 0.9823, 0.0624, 0.79], ["O", 0.1676, 0.4554, 0.8552], ["O", 0.7261, 0.6361, 0.7837], ["N", 0.3307, 0.8783, 0.7839], ["Ga", 0.3314, 0.8215, 0.65], ["N", 0.6868, 0.0543, 0.7959], ["Ga", 0.0672, 0.2815, 0.8719], ["O", 0.8004, 0.6288, 0.9612], ["O", 0.5492, 0.9991, 0.9626], ["Sc", 0.2912, 0.1326, 0.9166]]}, "definitions": "The barrier for holes is the channel's valence edge less the insulator's, and that for electrons is the insulator's conduction edge less the channel's. By our own rule, the glass's valence edge passes over one filled level for every 20 anions, which in oxides usually puts it 0.2 to 0.7 eV under the highest, and with nitrogen can put it further. Its conduction edge passes over up to as many empty levels that are spread over fewer than ten atoms.", "run_times": ["r²SCAN and HSE06 on the channel's crystal (4 atoms): 11 s on 16 vCPUs (Intel Xeon).", "melt, quench and vibrations of the glass with PET-MAD, 6 runs (123 atoms): 2,432 to 2,554 s each on 4 vCPUs (AMD EPYC).", "r²SCAN relaxation of the glass in the DFT code, 6 runs (123 atoms): 121 to 533 s each on 16 vCPUs (AMD EPYC, Intel Xeon).", "levels of the glass in the DFT code, once with HSE06 and twice with dielectric-dependent PBE0, 6 runs (123 atoms): 465 to 998 s each on 16 vCPUs (AMD EPYC, Intel Xeon).", "melt and quench of the insulator on the channel with PET-MAD, 10 runs (306 atoms): 738 to 1,969 s each on 16 vCPUs (AMD EPYC, Intel Xeon).", "r²SCAN relaxation of the stack in the DFT code, 10 runs (396 atoms): 461 to 1,216 s each on 16 vCPUs (AMD EPYC, Intel Xeon)."]}